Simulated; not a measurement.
{"formula": "Sc7Sb2Te2", "space_group": "Imm2", "property": "Mössbauer parameters", "of": {"nucleus": "121Sb"}, "method": {"name": "r²SCAN", "program": "dft", "known_error": "In our tests its isomer shifts missed 16 measured ones by 0.5 mm/s on average, and its quadrupole couplings missed 83 measured ones of various elements, three of them Sb's, by 10% in the median."}, "notes": ["The parameters are for atoms at rest. Velocities are for the γ ray of 37.13 keV. The coupling is eQVzz, for the ground level's tabulated quadrupole moment Q of −543 mb (Stone, IAEA, INDC(NDS)-0833, 2021).", "The hyperfine field rests on the calculated magnetic order, leaves out its orbital and dipolar parts, and isn't given as a value. At Sb in Pd₂MnSb it was 15% too large (Phys. Rev. C 13, OSTI 7362589).", "The isomer shift is against InSb, from the density at the nucleus by a straight line that is fitted to the measured shifts of 16 sites. In our tests that line put InSb itself at +0.47 mm/s, and not at zero. How well it ranks similar crystals hasn't been tested.", "Spin–orbit coupling is left out, which can move the gradients at and beside Sb and Te. In our tests it moved some heavy elements' by next to nothing, and Bi's in Bi₂Se₃ by over half.", "The gradients are those of the magnetic state, whose order, uneven filling of the orbitals or slight distortion can give a site a gradient or an asymmetry that the structure's symmetry forbids.", "Where the asymmetry is near 1, the signs and Vzz's axis say little.", "The remaining notes are on the crystal's structure and ground state.", "r²SCAN can give a metal moments that are too large, or that the real one lacks, and can choose the wrong order."], "structure": {"cell": {"a": 4.067, "b": 14.451, "c": 8.946}, "sites": [["Sc", "2a", 0, 0, 0], ["Sc", "4d", 0, 0.1219, 0.403], ["Sc", "4d", 0, 0.3228, 0.6186], ["Sc", "4d", 0, 0.349, 0.2202], ["Sb", "4d", 0, 0.2352, 0.9184], ["Te", "2a", 0, 0, 0.6639], ["Te", "2b", 0, 0.5, 0.7577]], "relaxed_in": "r²SCAN", "starting_structure": "a calculated one from the Alexandria database"}, "values": {"sites": {"Sb": {"isomer_shift_mm_per_s": 1.91, "quadrupole_coupling_mm_per_s": 4.22, "Vzz_1e21_V_per_m2": -9.62, "asymmetry": 0.86, "Vzz_axis": "along a", "contact_hyperfine_field_T": null}}}, "ground_state": {"method": "r²SCAN", "program": "dft", "energy_above_hull_meV_per_atom": 69, "magnetic_order": "antiferromagnetic"}, "notes_on_the_results": {"notes": ["At Sb the calculation gives a contact hyperfine field of size 2.0 T.", "By Löwdin's projections, Sb's valence shell holds 1.53 s and 4.05 p electrons, of which the p orbital along the axis of Vzz holds 1.36 electrons, and the two across it 1.35 each on average. These counts move charge from anions to cations, so they compare only between sites with like neighbours, and to about 0.03 electron. In our tests an imbalance of under 0.2 electron followed the gradient poorly. In a few test crystals an s electron was worth about −19 mm/s of shift, and a p electron +1."]}, "run_times": {"this_property": ["r²SCAN single point with electric field gradients, 2 runs (22 atoms, spin-polarised): 3.8 min (180 k-points) and 6.2 min (392 k-points) on 16 vCPUs (AMD EPYC).", "r²SCAN single point (22 atoms, 192 k-points, spin-polarised): 4.9 min on 16 vCPUs (AMD EPYC).", "Together these used 4.0 vCPU-hours."]}}